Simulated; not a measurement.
{"formula": "Ag2O", "space_group": "Pn-3m", "property": "point defect", "of": {"defect": "C on O's site"}, "method": {"name": "r²SCAN supercell at one k-point, searched from several starting structures in PBEsol, corrected for its size, and set against HSE06's band edges", "program": "VASP 6.6.1, with our DFT code for the band edges and the permittivity, and pydefect 0.10.1 for the correction", "known_error": "Twenty-four acceptors' levels were 0.26 eV from measured ones on average, and mostly too deep; formation energies were 0.5 eV off for Schottky and Frenkel pairs, nearly all in halides, and a like calculation of neutral oxygen vacancies was 0.8 eV off."}, "notes": ["Charges from +2 to −2 were calculated, in a supercell of 48 atoms whose images lie 9.5 Å apart. There, at one mean-value k-point, away from Γ, VASP relaxed 19 defect structures with PBEsol, and then, with r²SCAN, the best at each charge that the defect held. A relaxation stops, often at its first step in the second functional, once it is predicted to gain under 4 meV more in the first or 8 meV in the second, and that gain is counted. One that runs out of steps may have up to 50 meV left. The size correction (after Kumagai and Oba) uses a static permittivity of 6.9, from our DFT code's perturbation theory with r²SCAN. That functional gives this crystal a direct gap of only 0.24 eV, so the permittivity is a rough one, from a coarse k-mesh that avoids the points of high symmetry.", "Each charge's spin was chosen at a k-point that splits degenerate levels, and in PBEsol unless another came close there, so a higher one may be the true one. Only the nearest neighbours are listed, so longer bonds may be left out.", "The remaining notes are on the crystal's structure and ground state.", "r²SCAN puts Cu's and Ag's filled d levels too high, so such a compound's gap is typically 0.8 to 1.5 eV too narrow, and can close."], "caution": "Some of these results are doubtful; see the notes after them.", "values": {"stable_charges": null, "transition_levels": null, "formation_energy_with_fermi_level_at_valence_band_top_eV": null, "formation_energy_with_fermi_level_in_mid_gap_eV": null}, "structure": {"origin_choice": 2, "cell": {"a": 4.757}, "sites": [["Ag", "4b", 0, 0, 0], ["O", "2a", 0.25, 0.25, 0.25]], "relaxed_in": "r²SCAN", "starting_structure": "a measured one from the Crystallography Open Database"}, "ground_state": {"method": "r²SCAN", "program": "our DFT code", "energy_above_hull_meV_per_atom": 0, "magnetic_order": "none"}, "notes_on_the_results": {"notes": ["The band edges are HSE06's, by our DFT code, 1.1 eV apart. Aligned by the mean electrostatic potential, HSE06's valence-band top lies 0.60 eV below r²SCAN's, and its conduction-band bottom 0.30 eV above r²SCAN's, whose gap is 0.24 eV with the supercell's settings. Unless it is said below, a deep level stays put while those edges move, so its depth changes by that edge's shift.", "The defect's levels aren't settled, since at a charge of +2 and 0 the whole cell rearranged. Started from the same rearrangement, the perfect supercell gains nothing that matters in PBEsol, so the rearrangement is the defect's own, and reaches too far for this cell.", "The study goes on without counting those runs of the defect, so none of the numbers below is settled. As the Fermi level rises through the gap, the defect's charge goes from +1 to 0, then −1. (+1/0) lies 0.26 eV above the valence-band top and 0.88 eV below the conduction-band bottom. (0/−1) lies 1.12 eV above the valence-band top and 0.02 eV below the conduction-band bottom.", "At a charge of −1, with one unpaired electron and 50% of the atoms' spin on one C and two Ag, it has 4 Ag at 2.00 to 2.05 Å, where O had 4 Ag at 2.06 Å, and lies 0.4 Å off the site. At a charge of 0, with two unpaired electrons and 54% of the atoms' spin on one C and three Ag, it has 4 Ag at 1.98 to 2.03 Å, where O had 4 Ag at 2.06 Å, and lies 0.4 Å off the site. At a charge of +1, with three unpaired electrons and 53% of the atoms' spin on one C and four Ag, it has 4 Ag at 2.00 Å, where O had 4 Ag at 2.06 Å.", "Formation energy, not settled: 8.43 eV with the Fermi level in mid-gap (8.18 eV at the valence-band top and 8.41 eV at the conduction-band bottom), with chemical potentials, counted from the elements at 0 K, of −4.05 eV for C and −0.30 eV for O, in equilibrium with solid Ag₃O from the Materials Project and solid Ag₂CO₃ from the Materials Project. By these energies the crystal can't form from O₂ at 1000 K and 1 bar (−1.10 eV for O), so the growth that needs the least of that gas is taken, whether or not it is the best.", "At a charge of +1 the defect can capture an electron from the conduction-band bottom, which frees 0.88 eV. Its luminescence isn't settled, since its levels aren't, so these numbers are only for information. The atoms then move, by 5.2 amu^½ Å in mass-weighted distance, and give 0.23 eV to phonons, so the emission peaks at 0.66 eV. Of that relaxation, 0.02 eV is the correction for the cell's size, mostly for the ions' polarisation beyond it. The motion and its forces are only those within the cell. By the forces that set off that motion, the phonons' mean energy is 24 meV, and so the Huang–Rhys factor is 9.5. That makes the band 0.17 eV wide at half its height in the cold, and 0.26 eV at 300 K. The two states' parabolas cross 0.48 eV up, which is the classical barrier to capture without light. Any error in HSE06's gap passes into these energies.", "At a charge of +2 and 0 at least one starting structure didn't settle, or rearranged the whole cell, and is left out. (+1/0) lies inside r²SCAN's own valence band, and is in the gap only if it really stays put while that edge moves to HSE06's. (0/−1) lies inside r²SCAN's own conduction band, and is in the gap only if it really stays put while that edge moves to HSE06's.", "These further numbers aren't settled. States at a charge of +2 and 0 aren't counted, since the whole cell rearranged. If they are counted, then by r²SCAN's own states, at +2, +1, 0, −1 and −2, (+2/0) lies 0.17 eV above the valence-band top. The formation energy in mid-gap is then 6.28 eV, under the conditions of growth that favour the defect most."]}, "run_times": {"this_property": ["Our DFT code, r²SCAN single point (6 atoms, 5×5×5 k-mesh): 7 s on 4 vCPUs (Intel Xeon).", "Our DFT code, HSE06 single point (6 atoms, 128 k-points): 10 s on 16 vCPUs (AMD EPYC).", "Our DFT code, r²SCAN single point with band energies (6 atoms, 256 k-points, bands at 4 k-points): 9 s on 4 vCPUs (Intel Xeon).", "Our DFT code, r²SCAN DFPT permittivity and Born charges with their ground state (6 atoms, 5×5×5 k-mesh): 2.3 min on 4 vCPUs (Intel Xeon).", "Our DFT code, r²SCAN DFPT Γ-point phonons with their ground state (6 atoms, 5×5×5 k-mesh): 10 min on 4 vCPUs (Intel Xeon).", "pydefect, finite-size charge corrections, 22 runs: 2 to 4 s each on 4 vCPUs (Intel Xeon), summing to 54 s.", "Its runs, timed or not, include those on the perfect crystal, and any on an element, but not those behind its hull of competing phases."]}}